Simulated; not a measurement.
{"series": "Zn adatoms on Ge(100), with different endings", "what_changes": "the surface's ending", "about": "These values are gathered from the members' own records, and the series may have further members that aren't given here. A pair of members is compared in the methods that have both. The methods disagree on it if two put it in opposite orders, each by more than any stated margin, and it's otherwise too close to tell if one is within that margin. Signs are counted likewise. A percentage is null where the mean size is within the margin. Agreement between methods doesn't show that they're right.", "quantities": [{"quantity": "barrier for hopping, in the easiest direction, in eV"}, {"quantity": "barrier for hopping, in any other direction, in eV"}, {"quantity": "adsorption energy, in eV", "methods_and_checks": ["Plane-wave PAW in the DFT code. Sites and paths were searched on a learned potential that was corrected to each member's first method, and were converged in every semilocal one, while any hybrid's values are single points. An adsorption energy is from the clean slab and the free atom, and is negative where the atom binds. Against 26 measured adsorption energies of metal atoms, nearly all on metals, r²SCAN+rVV10's median error is 26% (0.53 eV; always guessing the measured median gives 15%), and it binds too strongly in 21. That misses our mark of 10%."], "members": [{"member": "Ge(100)-(2×1), with one H on each dimer atom", "note": "Its own record lists a doubt, and the adatom is only metastable on the surface. The search's lowest site opens no bond of the surface's caps. A separate start, with the atom inside one of the surface's bonds to H, ended with one Ge–H bond open, 0.42 eV lower in r²SCAN+rVV10. So any barriers are those of a metastable adatom, and the barrier to that reaction wasn't calculated. Any adsorption energy in this series is that of the opened structure.", "r²SCAN+rVV10": -0.725, "rev-vdW-DF2": -0.394, "PBEsol": -0.609}, {"member": "bare Ge(100), with buckled dimers (p(2×2))", "note": "Its own record lists a doubt.", "r²SCAN+rVV10": -1.251, "rev-vdW-DF2": -0.857, "PBEsol": -1.104, "HSE06+D3(BJ)": -1.086}], "agreement": {"margin": 0.02, "all methods": {"on_each_member's_sign": {"agree": 2, "disagree": 0}, "on_each_pair's_order": {"agree": 1, "disagree": 0}}, "rev-vdW-DF2 against r²SCAN+rVV10": {"on_each_member's_sign": {"agree": 2, "disagree": 0}, "on_each_pair's_order": {"agree": 1, "disagree": 0}, "mean_difference": 0.362, "mean_absolute_difference_as_percent_of_the_mean_size": 36.7, "mean_absolute_difference_in_changes_between_members_as_percent_of_their_mean_size": 12.0}, "PBEsol against r²SCAN+rVV10": {"on_each_member's_sign": {"agree": 2, "disagree": 0}, "on_each_pair's_order": {"agree": 1, "disagree": 0}, "mean_difference": 0.131, "mean_absolute_difference_as_percent_of_the_mean_size": 13.3, "mean_absolute_difference_in_changes_between_members_as_percent_of_their_mean_size": 5.9}}}]}